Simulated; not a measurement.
{"formula": "CuGePS", "space_group": "R3m", "property": "point defect", "of": {"defect": "Sb on Ge's site"}, "method": {"name": "HSE06 supercell at one k-point, with the atoms held where r²SCAN left them after a search in PBEsol, and corrected for its size", "program": "VASP 6.6.1, with our DFT code for the band gap and the permittivities, our DFT code for the step to the valence-band top, and pydefect 0.10.1 for the correction", "known_error": "Twenty donors' levels were 0.13 eV from measured ones on average, but the eight deeper than 0.1 eV were 0.3 off and the worst 1.2; those tests had no host whose gap r²SCAN closes. Any check of this hybrid's levels against measurement, here or in the notes, used r²SCAN's step from the supercell's highest filled level to the valence-band top. None was repeated with the hybrid's own step, which is used here. That step is calculated in our DFT code, and is taken to be the same in VASP."}, "notes": ["Only the nearest neighbours are listed, so longer bonds may be left out.", "The remaining notes are on the crystal's structure and ground state.", "r²SCAN puts Cu's and Ag's filled d levels too high, so such a compound's gap is typically 0.6 to 1.1 eV too narrow, and can close."], "caution": "Some of these results are doubtful; see the notes after them.", "values": {"host_band_gap_eV": 0.64, "stable_charges": [1, 0, -1], "transition_levels": [{"charges": "+1/0", "above_valence_band_eV": 0.39, "below_conduction_band_eV": 0.25}, {"charges": "0/-1", "above_valence_band_eV": 0.63, "below_conduction_band_eV": 0.01}]}, "structure": {"cell": {"a": 3.747, "c": 18.463}, "sites": [["Cu", "3a", 0, 0, 0], ["Ge", "3a", 0, 0, 0.4928], ["P", "3a", 0, 0, 0.8798], ["S", "3a", 0, 0, 0.3731]], "relaxed_in": "r²SCAN", "starting_structure": "a calculated one, made by putting other elements into a structure from the Materials Project or the Crystallography Open Database and relaxing it with the learned potential PET-OMat"}, "ground_state": {"method": "r²SCAN", "program": "our DFT code", "energy_above_hull_meV_per_atom": 0, "magnetic_order": "none"}, "notes_on_the_results": {"notes": ["Charges from +1 to −1 were calculated, in a supercell of 48 atoms whose images lie 9.9 Å apart. There, at one mean-value k-point, away from Γ, VASP relaxed nine defect structures with PBEsol, and then, with r²SCAN, the best at each charge that the defect held. A relaxation stops, often at its first step in the second functional, once it is predicted to gain under 4 meV more in the first or 8 meV in the second, and that gain is counted. One that runs out of steps may have up to 50 meV left. The size correction (after Kumagai and Oba) uses a static permittivity of 11.7 to 13.2 by axis, from our DFT code's perturbation theory with r²SCAN. That functional gives this crystal next to no gap, so the permittivity is a rough one, from a coarse k-mesh that avoids the points of high symmetry.", "VASP then ran HSE06 on three of the defect's structures and on the perfect cell, with the atoms held. Those are the states that were stable in r²SCAN or might become so, and the hybrid hasn't tested any other charge. The valence-band top is the perfect cell's highest level, moved by HSE06's own step from its k-point to the true top, and the gap of 0.6 eV is HSE06's by our DFT code. The step from the perfect cell's highest filled level to the valence-band top is 0.30 eV, by two HSE06 runs in our DFT code on r²SCAN's structures: the perfect supercell at its one k-point, and the crystal's own cell on a k-mesh. Having only one k-point shifts that level, usually downwards through the exact exchange, and counting the step from it cancels that error.", "As the Fermi level rises through the gap, the defect's charge goes from +1 to 0, then −1. (+1/0) lies 0.39 eV above the valence-band top and 0.25 eV below the conduction-band bottom. (0/−1) lies 0.63 eV above the valence-band top and 0.01 eV below the conduction-band bottom.", "Counting from the valence-band top, the study from r²SCAN's energies, in the same gap, has (+1/0) at 0.40 eV.", "At a charge of +1, it has 1 S at 2.37 Å and 3 P at 2.53 Å, where Ge had 1 S at 2.21 Å and 3 P at 2.38 Å. At a charge of 0, with one unpaired electron and 63% of the atoms' spin on three P, one S and one Sb, it has 1 S at 2.42 Å and 3 P at 2.61 Å, where Ge had 1 S at 2.21 Å and 3 P at 2.38 Å. At a charge of −1, it has 1 S at 2.46 Å and 3 P at 2.64 to 2.71 Å, where Ge had 1 S at 2.21 Å and 3 P at 2.38 Å.", "Not every starting structure settled in the search for a distortion that traps an electron at a charge of +1, so a lower state at a charge of 0 may have been missed.", "The level (0/−1) lies so near the conduction-band bottom that the charge −1 may not be stable."]}, "run_times": {"this_property": ["Our DFT code, r²SCAN single point, 2 runs (4 atoms): 5 s (108 k-points) and 19 s (2,916 k-points) on 4 vCPUs (AMD EPYC).", "Our DFT code, HSE06 single point with band energies, 2 runs (4 atoms, 196 k-points): 21 s (bands at 1 k-point) and 25 s (bands at 3 k-points) on 16 vCPUs (AMD EPYC).", "Our DFT code, HSE06 single point (4 atoms, 196 k-points): 13 s on 16 vCPUs (AMD EPYC).", "Our DFT code, r²SCAN single point with band energies (4 atoms, 256 k-points, bands at 4 k-points): 6 s on 4 vCPUs (AMD EPYC).", "Our DFT code, r²SCAN DFPT permittivity and Born charges with their ground state (4 atoms, 108 k-points): 81 s on 4 vCPUs (AMD EPYC).", "Our DFT code, r²SCAN DFPT Γ-point phonons with their ground state (4 atoms, 108 k-points): 3.5 min on 4 vCPUs (AMD EPYC).", "pydefect, finite-size charge corrections, 10 runs: 2 to 3 s each on 4 vCPUs, summing to 24 s.", "Our DFT code, HSE06 single point of the perfect supercell for the step to the valence-band top (48 atoms, 1 k-point): 34 s on 16 vCPUs (Intel Xeon).", "Our DFT code, HSE06 single point with band edges for the step to the valence-band top (4 atoms, 256 k-points): 21 s on 16 vCPUs (Intel Xeon).", "Its runs, timed or not, include those on the perfect crystal, and the semilocal search for the defect's structures."]}}